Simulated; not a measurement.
{"formula": "ScPtAlSi", "space_group": "C2/m", "property": "plasma frequency and Fermi velocity", "method": {"name": "r²SCAN", "program": "The DFT code and BoltzTraP2 26.3.1", "known_error": "In our tests on 28 metals, its plasma frequencies missed the measured ones by 13% in the median and were mostly too high, most of all in the magnets Fe and FeSn, at 1.7 and 2.6 times the measured."}, "notes": ["BoltzTraP2 interpolated the bands from 431 irreducible k-points. The sums over the Fermi surface are at 300 K, without spin–orbit coupling. The plasma frequency is Drude's, unscreened. All electrons are taken to have one mean free path λ, which isn't calculated. Correlations that make electrons heavier are left out."], "values": {"plasma_frequency_eV": 3.36, "rms_fermi_velocity_1e5_m_per_s": 5.21, "resistivity_times_mean_free_path_1e-16_ohm_m2": 24.6, "lowest_plasma_frequency_eV": 3.03, "highest_plasma_frequency_eV": 3.71, "resistivity_times_mean_free_path_along_best_axis_1e-16_ohm_m2": 18.8, "resistivity_times_mean_free_path_along_worst_axis_1e-16_ohm_m2": 29.2}, "structure": {"cell": {"a": 9.696, "b": 4.138, "c": 6.523, "beta": 91.92}, "sites": [["Sc", "4i", 0.075, 0, 0.2579], ["Pt", "4i", 0.2084, 0, 0.7279], ["Al", "4i", 0.3615, 0, 0.0507], ["Si", "4i", 0.3789, 0, 0.4501]], "relaxed_in": "r²SCAN", "starting_structure": "a calculated one from the Open Quantum Materials Database"}, "ground_state": {"method": "r²SCAN", "program": "dft", "energy_above_hull_meV_per_atom": 71, "magnetic_order": "none"}, "notes_on_the_results": {"notes": ["The plasma frequency is 3.71 eV at 13° from [10−1], 3.31 along b and 3.03 at 20° from the normal to the ab plane, with a root mean square of 3.36. On their own k-mesh, these sums have 0.26 states per eV and atom at the Fermi level.", "The resistivity times λ is 18.8 × 10⁻¹⁶ Ω m² at 19° from a, 28.7 along b and 29.2 at 19° from the normal to the ab plane, with a harmonic mean of 24.6."]}, "run_times": {"this_property": ["r²SCAN single point with band energies, 3 runs (8 atoms, 320 k-points): from 11 s (bands at 431 k-points) to 17 s (bands at 164 k-points) on 16 vCPUs (Intel Xeon), summing to 43 s.", "BoltzTraP2, band interpolation and Boltzmann transport, 2 runs (8 atoms, 5 bands): 7 s (164 irreducible k-points) and 7 s (431 irreducible k-points) on 4 vCPUs (AMD EPYC).", "Together these used 12 vCPU-minutes."]}}